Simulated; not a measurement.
{"formula": "Lu5GaS9", "space_group": "P-1", "property": "point defect", "of": {"defect": "S vacancy", "site": ["S", "2i", 0.0869, 0.9819, 0.8147]}, "method": {"name": "HSE06 supercell at one k-point, with the atoms held where r²SCAN left them after a search in PBEsol, and corrected for its size", "program": "VASP 6.6.1, with our DFT code for the band gap and the permittivities, and pydefect 0.10.1 for the correction", "known_error": "Seven anion vacancies' levels were 0.5 eV from measured ones on average."}, "notes": ["The remaining notes are on the crystal's structure and ground state.", "The gap in r²SCAN is typically 20 to 30% too narrow, by our tests."], "caution": "Some of these results are doubtful; see the notes after them.", "structure": {"cell": {"a": 7.745, "b": 10.045, "c": 10.147, "alpha": 106.29, "beta": 100.27, "gamma": 101.86}, "sites": [["Lu", "2i", 0.0358, 0.1891, 0.4565], ["Lu", "2i", 0.1375, 0.8537, 0.2227], ["Lu", "2i", 0.2486, 0.4896, 0.0101], ["Lu", "2i", 0.3097, 0.8218, 0.8782], ["Lu", "2i", 0.361, 0.1575, 0.7668], ["Ga", "2i", 0.3772, 0.5978, 0.4747], ["S", "2i", 0.0484, 0.6678, 0.9572], ["S", "2i", 0.0869, 0.9819, 0.8147], ["S", "2i", 0.1396, 0.3217, 0.7359], ["S", "2i", 0.1884, 0.6634, 0.6097], ["S", "2i", 0.2324, 0.0038, 0.4942], ["S", "2i", 0.3258, 0.3508, 0.3996], ["S", "2i", 0.3493, 0.6766, 0.2794], ["S", "2i", 0.418, 0.9923, 0.1545], ["S", "2i", 0.4801, 0.3338, 0.0393]], "relaxed_in": "r²SCAN", "starting_structure": "a measured one from the Crystallography Open Database"}, "values": {"host_band_gap_eV": 2.76, "stable_charges": [2, 1, 0], "further_charges_may_be_stable": true, "transition_levels": [{"charges": "+2/+1", "above_valence_band_eV": 1.84, "below_conduction_band_eV": 0.92}, {"charges": "+1/0", "above_valence_band_eV": 2.46, "below_conduction_band_eV": 0.29}]}, "ground_state": {"method": "r²SCAN", "program": "our DFT code", "energy_above_hull_meV_per_atom": 0, "magnetic_order": "none"}, "notes_on_the_results": {"notes": ["Charges from +2 to 0 were calculated, in a supercell of 60 atoms whose images lie 11.4 Å apart. There, at one mean-value k-point, away from Γ, VASP relaxed eight defect structures with PBEsol, and then, with r²SCAN, the best at each charge that the defect held. A relaxation stops, often at its first step in the second functional, once it is predicted to gain under 4 meV more in the first or 8 meV in the second, and that gain is counted. One that runs out of steps may have up to 50 meV left. The size correction (after Kumagai and Oba) uses a static permittivity of 12.2 to 13.5 by axis. Of three sites it is on the one that is lowest at a charge of +2, by 0.00 and 0.12 eV in PBEsol. Its other charges were started only there, and on another site its levels may differ. Of the nine sites that S has, only three were calculated.", "VASP then ran HSE06 on three of the defect's structures and on the perfect cell, with the atoms held. Those are the states that were stable in r²SCAN or might become so, and the hybrid hasn't tested any other charge. The valence-band top is the perfect cell's highest level, moved by r²SCAN's step from its k-point to the true top, and the gap of 2.8 eV is HSE06's by our DFT code.", "As the Fermi level rises through the gap, the defect's charge goes from +2 to +1, then 0. (+2/+1) lies 1.84 eV above the valence-band top and 0.92 eV below the conduction-band bottom. (+1/0) lies 2.46 eV above the valence-band top and 0.29 eV below the conduction-band bottom. No negative state was found to be stable in the gap.", "Counting from the valence-band top, the study from r²SCAN's energies, in the same gap, has (+2/+1) at 1.77 eV; (+1/0) at 2.46 eV.", "At a charge of +2, its 4 nearest Lu (at first 2.68 to 2.70 Å away) move about 0.3 Å outwards. At a charge of +1, with one unpaired electron and 74% of the atoms' spin on four Lu, its 4 nearest Lu (at first 2.68 to 2.70 Å away) move about 0.15 Å outwards. At a charge of 0, its 4 nearest Lu (at first 2.68 to 2.70 Å away) move by under 0.05 Å on average.", "No run was made at a negative charge, since the search stops where PBEsol shows no level of the defect's own for more electrons, so such a state isn't ruled out.", "HSE06 often makes so wide a gap too narrow, by a few tenths of an eV or, in the widest, by over 2 eV, so levels may lie further from one edge or both than is given, and one just inside the true gap may be missed."]}, "run_times": {"this_property": ["Our DFT code, r²SCAN single point (30 atoms, 12 k-points): 46 s on 4 vCPUs (Intel Xeon).", "Our DFT code, HSE06 single point (30 atoms, 12 k-points): 3.4 min on 32 vCPUs (Intel Xeon).", "Our DFT code, r²SCAN single point with band energies (30 atoms, 36 k-points, bands at 4 k-points): 12 s on 16 vCPUs (AMD EPYC).", "Our DFT code, r²SCAN DFPT Γ-point phonons, permittivity and Born charges with their ground state (30 atoms, 36 k-points, further k-points of its own for the field's response): 5.4 min on 16 vCPUs (AMD EPYC).", "pydefect, finite-size charge corrections, 10 runs: 2 to 3 s each on 4 vCPUs (AMD EPYC), summing to 26 s.", "Its runs, timed or not, include those on the perfect crystal, and the semilocal search for the defect's structures."]}}